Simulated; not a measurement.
{"formula": "Sr4AlTaO8", "space_group": "Cmmm", "property": "spin–orbit splittings at the band edges", "method": {"name": "r²SCAN with spin–orbit coupling", "program": "dft", "known_error": "In our tests on 11 semiconductors with no atom heavier than tellurium, r²SCAN's split-off energies were typically 5% under the measured ones (in Carrier and Wei, arXiv:cond-mat/0403409), while its gaps are usually too narrow, and its spin splittings have had only one test against measurement (Sakano et al., arXiv:1205.3005)."}, "notes": ["The bands, and so the gap, were made self-consistent with spin–orbit coupling, with no atom moved.", "The crystal has an inversion, which with time reversal keeps every level twofold, so no band's spins are split.", "Coordinates of k are in the reciprocal axes of the conventional cell.", "The remaining notes are on the crystal's structure and ground state.", "In a wide-gap oxide of Ti, V, Nb, Ta, Mo or W, the gap in r²SCAN is typically 0 to 15% below the measured edge of absorption, by our tests."], "values": {"r²SCAN_gap_without_the_coupling_eV": 3.93, "r²SCAN_gap_with_the_coupling_eV": 3.91, "valence_top_at": "zone-boundary point k = (0, 1, 0.5)", "conduction_bottom_at": "zone-boundary point k = (0, 0, 0.5)", "valence_spin_splitting_meV": 0, "valence_spin_splitting_coefficient_α_eV_Å": 0, "conduction_spin_splitting_meV": 0, "conduction_spin_splitting_coefficient_α_eV_Å": 0}, "structure": {"cell": {"a": 5.476, "b": 12.657, "c": 5.464}, "sites": [["Sr", "4i", 0, 0.3502, 0], ["Sr", "4j", 0, 0.1448, 0.5], ["Al", "2a", 0, 0, 0], ["Ta", "2c", 0.5, 0, 0.5], ["O", "4i", 0, 0.1555, 0], ["O", "4j", 0, 0.3405, 0.5], ["O", "8o", 0.2461, 0, 0.2469]], "relaxed_in": "r²SCAN", "starting_structure": "a guess, made by putting other elements into another crystal's structure, and relaxing or resizing it with learned potentials"}, "ground_state": {"method": "r²SCAN", "program": "dft", "energy_above_hull_meV_per_atom": 0, "magnetic_order": "none"}, "notes_on_the_results": {"notes": ["Without the coupling, neither edge is a threefold level that lies clear of the other bands, so no split-off energy is given."]}, "run_times": {"this_property": ["r²SCAN+SOC single point with band energies (14 atoms, 75 k-points, with a search for the band edges over many further k-points): 14 s on 16 vCPUs (AMD EPYC)."]}}